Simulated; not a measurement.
{"formula": "La3MnGaSe7", "space_group": "P6_3", "property": "refractive index and optical absorption", "method": {"name": "r²SCAN+rVV10 by independent particles, moved to HSE06's gap, without excitons, local fields, phonons or spin–orbit coupling", "program": "dft", "known_error": "We have no test on magnets, and in our tests on 54 other crystals with direct gaps over 1.2 eV, it missed the refractive index measured below the gap by 3% on average."}, "notes": ["In a magnet one shift for all transitions is crude, and those within an ion's own shell, which colour many such crystals, are missing. r²SCAN+rVV10 misplaces the f levels of La, so the transitions from or to them are unreliable.", "The onsets share the error of HSE06's gap. In our tests on eight chalcogenides of divalent manganese, HSE06 missed the measured gap by 0.3 eV on average, and was about 1 eV too narrow in the one oxide.", "Coordinates of k are in the reciprocal axes of the conventional cell.", "The remaining notes are on the crystal's structure and ground state.", "Without a U, the gap in r²SCAN+rVV10 of a compound with moments on an open d shell can be several times too narrow.", "r²SCAN+rVV10 can choose the wrong magnetic order, or give one to a crystal that really has none."], "structure": {"cell": {"a": 10.582, "c": 6.333}, "sites": [["La", "6c", 0.1472, 0.3749, 0], ["Mn", "2a", 0, 0, 0.2834], ["Ga", "2b", "1/3", "2/3", 0.4138], ["Se", "2b", "1/3", "2/3", 0.7867], ["Se", "6c", 0.0923, 0.5734, 0.2699], ["Se", "6c", 0.0955, 0.2395, 0.5421]], "relaxed_in": "r²SCAN+rVV10", "starting_structure": "a measured one from the Crystallography Open Database"}, "values": {"refractive_index_at_long_wavelengths": 2.69, "electronic_permittivity": 7.22, "refractive_index_at_589_nm": 2.9, "refractive_index_at_589_nm_by_polarisation": {"across c": 2.9, "along c": 2.91}, "birefringence_at_long_wavelengths": 0.001, "birefringence_at_589_nm": 0.014, "abbe_number": 9.0, "onset_of_direct_absorption_at_1_per_μm_eV": 2.84, "onset_above_band_gap_eV": 0.2, "onset_of_direct_absorption_at_10_per_μm_eV": 3.18, "direct_absorption_at_589_nm_per_μm": 0, "efficiency_of_an_ideal_solar_cell_0.5_μm_thick_by_direct_absorption_percent": 6.0}, "ground_state": {"method": "r²SCAN+rVV10", "program": "dft", "energy_above_hull_meV_per_atom": 0, "magnetic_order": "antiferromagnetic"}, "notes_on_the_results": {"notes": ["Every transition is moved up by 0.81 eV, which makes the least direct gap 2.84 eV, as in HSE06. The band gap in HSE06 is 2.63 eV, and without phonons nothing is absorbed between the two.", "The transition across r²SCAN+rVV10's least direct gap, at a point near k = (0.25, 0.08, 0.43), is weak: its Kane energy 2|p|²/m is 0.04 eV, as a mean over polarisations (0.05 across c and 0.02 along c). The first transition at that point whose mean Kane energy is 1 eV or more lies 1.69 eV higher.", "Up to 10 eV, the mean ε₂, smoothed, has a peak of 10 at 6.4 eV.", "Sunlight (AM1.5G) offers 4.7 mA/cm² above the band gap of 2.63 eV, of which a film 500 nm thick on a mirror, with no reflection at its front, absorbs 2.8 by direct transitions. With only the radiative loss of a perfect absorber with that gap, a film's efficiency would be 6.0%."]}, "run_times": {"this_property": ["HSE06 single point with band energies (24 atoms, 16 k-points, bands at 2 k-points, spin-polarised): 3.3 min on 32 vCPUs (AMD EPYC).", "r²SCAN+rVV10 single point with independent-particle optics, 2 runs (24 atoms, 96 k-points, spin-polarised): 4.5 min (1 k-point for the optics, 124 empty bands) and 93 min (193 empty bands) on 16 vCPUs (AMD EPYC).", "Together these used 28 vCPU-hours."]}}